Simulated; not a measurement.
{"formula": "KGaS2", "space_group": "C2/c", "property": "orbital make-up of the electronic states", "method": {"name": "r²SCAN, with Löwdin's projections of the states", "program": "our DFT code", "known_error": "In our tests on 61 crystals, our DFT code and VASP agreed within 0.05 eV on a centre and 1 point on a share nine times in ten, but another choice of orbitals often changes a share by 10 to 60% of itself, and typically moves a centre by 0.1 eV, or by 0.3 for an early metal's d and 0.7 for a metal's p."}, "notes": ["Our DFT code projects the states on free atoms' orbitals, made orthogonal by Löwdin's method, and our own script averages over energy, so counts and shares are approximate.", "A shell's centre is the mean energy of the middle 80% of its filled states, over all its element's atoms, and its marks are the means around their 10% and 90% points. Its count includes its share of the bonds, so a formally empty shell has one too.", "Energies are from the valence-band top, and states are counted down to −17 eV. A shell may have gaps between its marks, so its centre is a mean and needn't be a level. Weight in a distant band can pull a mark far out, and the centre too.", "The shares of the highest filled and the lowest empty state are means over any states that are degenerate with them. Those within 0.3 eV can differ, since a flatter band nearby can outweigh that state.", "The remaining notes are on the crystal's structure and ground state.", "The gap in r²SCAN is typically 20 to 30% too narrow, by our tests."], "caution": "Some of these results are doubtful; see the notes after them.", "values": {"filled_shells": {"K 3p": {"electrons_per_atom": 6.0, "centre_eV": -12.87, "lower_mark_eV": -13.1, "upper_mark_eV": -12.6}, "Ga 4s": {"electrons_per_atom": 0.9, "centre_eV": -7.04, "lower_mark_eV": -12.7, "upper_mark_eV": -4.1}, "Ga 4p": {"electrons_per_atom": 1.7, "centre_eV": null, "lower_mark_eV": null, "upper_mark_eV": -1.6}, "S 3p": {"electrons_per_atom": 4.8, "centre_eV": -1.61, "lower_mark_eV": -4.4, "upper_mark_eV": -0.3}}, "shares_within_0.3_eV_of_the_valence_band_top_percent": {"S 3p": 97, "the rest": 2}, "shares_within_0.3_eV_of_the_conduction_band_bottom_percent": {"Ga 4s": 29, "S 3p": 15, "Ga 4p": 13, "the rest": 43}, "shares_of_the_highest_filled_state_percent": {"S 3p": 98, "the rest": 2}, "shares_of_the_lowest_empty_state_percent": {"Ga 4s": 28, "Ga 4p": 11, "S 3p": 11, "the rest": 50}}, "structure": {"cell": {"a": 10.455, "b": 10.455, "c": 14.838, "beta": 100.17}, "sites": [["K", "8f", 0.0358, 0.1875, 0.3899], ["K", "8f", 0.2152, 0.4383, 0.1107], ["Ga", "8f", 0.1018, 0.189, 0.6632], ["Ga", "8f", 0.1451, 0.4359, 0.8372], ["S", "4e", 0, 0.4328, 0.25], ["S", "4e", 0, 0.9425, 0.25], ["S", "8f", 0.045, 0.3125, 0.932], ["S", "8f", 0.2055, 0.0628, 0.5715], ["S", "8f", 0.2451, 0.1878, 0.2495]], "relaxed_in": "r²SCAN", "starting_structure": "a calculated one from the Materials Project"}, "ground_state": {"method": "r²SCAN", "program": "our DFT code", "energy_above_hull_meV_per_atom": 0, "magnetic_order": "none"}, "notes_on_the_results": {"notes": ["Part of Ga 4p lies far down, among the s bands, which pull its lower mark down to −12.1 eV, and can pull its centre too, which comes out at −5.48 eV, so neither is given as a value.", "The highest energy at which K 3p holds most of the states is −12.42 eV, with no empty range between that and the next filled states.", "The rest of the states lies in shells that aren't named, such as most elements' outer s, or in no orbital, as between the atoms. At the conduction-band bottom it is so large that the named shells are a poor description. Most metals' empty p shells aren't projected on, so their neighbours' counts and shares take in part of that weight.", "The remaining notes are on the crystal's structure and ground state.", "Learned potentials relaxed some other structures of this formula and put them higher, and DFT didn't calculate them, so one may still be lower."]}, "run_times": {"this_property": ["Our DFT code, r²SCAN single point with density of states (32 atoms, 48 k-points, 256-point k-mesh for the density of states): 2.0 min on 16 vCPUs (AMD EPYC)."]}}